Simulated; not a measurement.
{"formula": "La2I5", "space_group": "P2_1/m", "property": "orbital make-up of the electronic states", "method": {"name": "r²SCAN+rVV10, with Löwdin's projections of the states", "program": "our DFT code", "known_error": "In our tests on 61 crystals, our DFT code and VASP agreed within 0.05 eV on a centre and 1 point on a share nine times in ten, but another choice of orbitals often changes a share by 10 to 60% of itself, and typically moves a centre by 0.1 eV, or by 0.3 for an early metal's d and 0.7 for a metal's p."}, "notes": ["Our DFT code projects the states on free atoms' orbitals, made orthogonal by Löwdin's method, and our own script averages over energy, so counts and shares are approximate.", "A shell's centre is the mean energy of the middle 80% of its filled states, over all its element's atoms, and its marks are the means around their 10% and 90% points. Its count includes its share of the bonds, so a formally empty shell has one too.", "Energies are from the valence-band top, and states are counted down to −12 eV, or −17 for La 5d and I 5p. A shell may have gaps between its marks, so its centre is a mean and needn't be a level. Weight in a distant band can pull a mark far out, and the centre too.", "The shares of the highest filled and the lowest empty state are means over any states that are degenerate with them. Those within 0.3 eV can differ, since a flatter band nearby can outweigh that state.", "The rest of the states lies in shells that aren't named, such as most elements' outer s, or in no orbital, as between the atoms. Most metals' empty p shells aren't projected on, so their neighbours' counts and shares take in part of that weight.", "The d shell of La is wide enough to take in part of the neighbours' states, so its weight in the filled states can be too high.", "The f shell of La is empty in the free atom, so its count is mixed in from other states, and its weight in the filled states depends much on the projection.", "r²SCAN puts the empty f levels of La too low, so their share of the lowest empty states can be too high.", "These states are calculated without spin–orbit coupling, which would split I 5p.", "The remaining notes are on the crystal's structure and ground state.", "r²SCAN+rVV10 can choose the wrong magnetic order, or give one to a crystal that really has none."], "caution": "The crystal's structure or ground state is in some doubt; see the notes after the results.", "structure": {"cell": {"a": 8.665, "b": 4.431, "c": 14.588, "beta": 90.15}, "sites": [["La", "2e", 0.0797, 0.25, 0.3416], ["La", "2e", 0.5867, 0.25, 0.8415], ["I", "2e", 0.1424, 0.25, 0.1193], ["I", "2e", 0.1632, 0.25, 0.7264], ["I", "2e", 0.4535, 0.25, 0.321], ["I", "2e", 0.6498, 0.25, 0.0711], ["I", "2e", 0.8053, 0.25, 0.5085]], "relaxed_in": "r²SCAN+rVV10", "starting_structure": "a measured one from the Crystallography Open Database"}, "values": {"filled_shells": {"La 5d": {"electrons_per_atom": 1.9, "centre_eV": null, "lower_mark_eV": null, "upper_mark_eV": -0.1}, "La 4f": {"electrons_per_atom": 0.2, "centre_eV": -2.59, "lower_mark_eV": -4.2, "upper_mark_eV": 0.0}, "I 5p": {"electrons_per_atom": 5.2, "centre_eV": -3.7, "lower_mark_eV": -4.9, "upper_mark_eV": -2.6}}, "shares_within_0.3_eV_of_the_valence_band_top_percent": {"La 5d": 72, "I 5p": 9, "La 4f": 9, "the rest": 10}, "shares_within_0.3_eV_of_the_conduction_band_bottom_percent": {"La 5d": 75, "La 4f": 11, "I 5p": 7, "the rest": 7}, "shares_of_the_highest_filled_state_percent": {"La 5d": 73, "La 4f": 11, "I 5p": 8, "the rest": 8}, "shares_of_the_lowest_empty_state_percent": {"La 5d": 79, "I 5p": 8, "La 4f": 4, "the rest": 9}}, "ground_state": {"method": "r²SCAN+rVV10", "program": "our DFT code", "energy_above_hull_meV_per_atom": 0, "magnetic_order": "antiferromagnetic", "kind_of_order_is_decided_in_this_method": false}, "notes_on_the_results": {"notes": ["Part of La 5d lies far down, among the s bands, which pull its lower mark down to −10.4 eV, and can pull its centre too, which comes out at −3.72 eV, so neither is given as a value.", "The remaining notes are on the crystal's structure and ground state.", "The magnetic order is undecided, since the lowest states are too close to rank with confidence.", "The gap depends on the order: in r²SCAN+rVV10 and on the same k-points, another state, with a net moment of 1.0 μB per formula unit, has a gap that is 0.19 eV narrower.", "In r²SCAN+rVV10, a gap as narrow as this crystal's is often half the real one, or less."]}, "run_times": {"this_property": ["Our DFT code, r²SCAN+rVV10 single point with density of states (28 atoms, 63 k-points, 208-point k-mesh for the density of states, spin-polarised): 6.1 min on 16 vCPUs (AMD EPYC)."]}}